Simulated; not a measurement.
{"formula": "Na3CeY2S6", "space_group": "C2/m", "property": "band gap", "method": {"name": "HSE06, without phonons or spin–orbit coupling", "program": "dft", "known_error": "We have no test on such magnets, and in our tests on 44 magnetic insulators of 3d metals HSE06 missed the measured gap by 0.7 eV on average."}, "notes": ["Coordinates of k are in the reciprocal axes of the conventional cell.", "The remaining notes are on the crystal's structure and ground state.", "r²SCAN leaves the 4f electron of trivalent Ce at the Fermi level, which can make an insulator a metal. A partly filled 4f shell has several states in r²SCAN, and a calculation can end in one that is up to 0.1 eV per atom above the lowest.", "r²SCAN can choose the wrong magnetic order, or give one to a crystal that really has none."], "caution": "The crystal's structure or ground state is in some doubt; see the notes after the results.", "structure": {"cell": {"a": 6.999, "b": 12.124, "c": 7.022, "beta": 109.44}, "sites": [["Na", "2a", 0, 0, 0], ["Na", "4g", 0, 0.3338, 0], ["Ce", "2d", 0, 0.5, 0.5], ["Y", "4h", 0, 0.1668, 0.5], ["S", "4i", 0.2341, 0, 0.7312], ["S", "8j", 0.2483, 0.3285, 0.7301]], "relaxed_in": "r²SCAN", "starting_structure": "a calculated one from the Alexandria database"}, "values": {"band_gap_eV": 2.91, "gap_type": "direct", "valence_top_at": "zone-boundary point k = (0, 1, 0)", "conduction_bottom_at": "zone-boundary point k = (0, 1, 0)", "least_direct_gap_eV": 2.91}, "ground_state": {"method": "r²SCAN", "program": "dft", "energy_above_hull_meV_per_atom": 4, "band_gap_eV": 0.8, "magnetic_order": "ferromagnetic", "kind_of_order_is_decided_in_this_method": false}, "notes_on_the_results": {"notes": ["Both edges belong to the majority spin.", "The remaining notes are on the crystal's structure and ground state.", "The magnetic order is undecided, since the lowest states are too close to rank with confidence."]}, "run_times": {"this_property": ["HSE06 single point with band energies (12 atoms, 3×3×3 k-mesh, bands at 5 k-points, spin-polarised): 2.9 min on 16 vCPUs (Intel Xeon)."]}}